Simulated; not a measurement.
{"formula": "Mn2SiO4", "space_group": "Pnma", "property": "relaxed structure and ground state", "method": {"name": "B3LYP", "program": "dft", "in_general": "The crystal is relaxed with density functional theory in a plane-wave PAW code, using B3LYP, a hybrid functional that was fitted to molecules, with a fifth of exact exchange, with spin. DFT starts from a learned potential's guess (PET-MAD or PET-OMat) where that lies near the starting structure, and from the starting structure too where the guess goes far. A few collinear magnetic orders are tried wherever a moment survives, and the relaxation keeps the starting symmetry unless such an order lowers it. All this is at 0 K, for perfectly ordered crystals, without zero-point energy, spin–orbit coupling, a Hubbard U or long-range dispersion forces. Here r²SCAN relaxes each crystal first and searches its magnetic orders. B3LYP then relaxes it again on a coarser k-mesh, and its energy is corrected to the usual mesh by the change that r²SCAN shows between the two. In HSE06, where we tested it, that leaves an error of about 2 meV per atom in an insulator, and up to 20 in a metal. Where both functionals give a crystal no moments and a gap of over 0.15 eV, and r²SCAN shows that the coarser mesh displaces its structure, that is corrected in the same way."}, "values": {"volume_Å3_per_atom": 11.88, "density_g_per_cm3": 4.03, "formation_energy_eV_per_atom": -2.503, "band_gap_eV": 4.02, "least_direct_gap_eV": 4.02, "magnetic_order": "antiferromagnetic", "net_spin_moment_μB_per_formula_unit": 0.0, "largest_atomic_spin_moment_μB": 4.25}, "structure": {"cell": {"a": 10.707, "b": 6.302, "c": 4.93}, "sites": [["Mn", "4a", 0, 0, 0], ["Mn", "4c", 0.2176, 0.25, 0.488], ["Si", "4c", 0.4034, 0.25, 0.9275], ["O", "4c", 0.0453, 0.25, 0.7107], ["O", "4c", 0.4064, 0.25, 0.2566], ["O", "8d", 0.163, 0.5418, 0.2886]], "relaxed_in": "B3LYP", "starting_structure": "a measured one from the Crystallography Open Database", "before_relaxation": {"space_group": "Pnma", "cell": {"a": 10.6, "b": 6.258, "c": 4.903}, "sites": [["Mn", "4a", 0, 0, 0], ["Mn", "4c", 0.2197, 0.25, 0.488], ["Si", "4c", 0.4034, 0.25, 0.9275], ["O", "4c", 0.044, 0.25, 0.711], ["O", "4c", 0.4069, 0.25, 0.2577], ["O", "8d", 0.1636, 0.5417, 0.2874]]}}, "measured": ["Measured at an unlisted temperature: a = 10.600 Å, b = 6.258 Å and c = 4.903 Å (Yamazaki and Toraya, Journal of Applied Crystallography, 1999; COD 9015849). The relaxed volume is 2.3% larger. In the measured cell, the relaxed fractional coordinates put every atom within 0.03 Å of its measured place."], "notes_on_the_results": {"notes": ["Relaxed Mn₂SiO₄: space group Pnma, 28 atoms in the primitive cell, 11.88 Å³ per atom, 4.03 g/cm³", "Neighbours: Mn1 has 6 O (2 at 2.18, 2 at 2.22 and 2 at 2.27 Å) [MnO₆ octahedron, angles 71 to 109°]. Mn2 has 6 O at 2.15 to 2.36 Å [MnO₆ octahedron, angles 68 to 116°]. Si has 4 O (1 at 1.62, 2 at 1.64 and 1 at 1.66 Å) [SiO₄ tetrahedron, angles 103 to 115°]. O1 has 1 Si at 1.66 Å and 3 Mn (1 at 2.15 and 2 at 2.18 Å). O2 has 1 Si at 1.62 Å and 3 Mn (2 at 2.22 and 1 at 2.32 Å). O3 has 1 Si at 1.64 Å and 3 Mn (1 at 2.17, 1 at 2.27 and 1 at 2.36 Å). The shortest Mn–Si distance is 2.83 Å, Mn–Mn 3.15 Å and Si–Si 3.84 Å.", "Formation energy: −2.503 eV per atom, from antiferromagnetic δ-Mn (space group Im-3m, not its usual form), Si (space group Fd-3m) and O₂ molecules.", "Magnetism: antiferromagnetic, with no net moment. Spins are parallel out to 3.41 Å, and opposed in all of the Mn1–Mn2 pairs at 3.70 Å and in all at 3.78 Å. The spins form alternating (001) layers, 2.5 Å apart. The moments within atomic spheres, whose radii are about 0.4 of each atom's shortest bond and so grow with it, are Mn1 ±4.25, Mn2 ±4.24, O1 ±0.04, O2 ±0.08 μB. r²SCAN searched the magnetic orders from 37 collinear starts, and its best with opposed spins was then relaxed in B3LYP, as were parallel spins. In B3LYP it lies 30 meV per Mn below them. In r²SCAN itself, the best order with opposed spins lies 38 meV per Mn below parallel spins.", "r²SCAN had relaxed the crystal to 11.50 Å³ per atom.", "Band gap (B3LYP): 4.02 eV, direct, at Γ. The valence bands are as high at the zone-boundary point k = (0.5, 0, 0), to within 0.01 eV. On this structure r²SCAN's gap is 2.25 eV, and direct. Here k is in the reciprocal axes of the conventional cell."]}, "run_times": {"this_calculation": ["The learned potential PET-OMat, first guess at the structure, which DFT may not use (28 atoms): 11 s on 4 vCPUs (Intel Xeon).", "r²SCAN single point, 25 runs (spin-polarised): from 16 s (28 atoms, 16 k-points, light settings) to 68 s (28 atoms, 36 k-points) on 4 vCPUs, summing to 13 min.", "r²SCAN single point, 20 runs (spin-polarised): from 6 s (28 atoms, 16 k-points, light settings) to 45 s (28 atoms, 120 k-points) on 16 vCPUs, summing to 5.6 min.", "r²SCAN relaxation, 3 runs (28 atoms, 36 k-points, spin-polarised, 6 steps): 39 s to 1.7 min each on 16 vCPUs, summing to 3.5 min.", "B3LYP single point, 4 runs (28 atoms, 18 k-points, spin-polarised): 1.8 to 2.5 min each on 16 vCPUs (AMD EPYC), summing to 8.6 min.", "PBEsol+U single point, 2 runs (28 atoms, 8 k-points, spin-polarised): 21 to 22 s each on 4 vCPUs (Intel Xeon).", "B3LYP relaxation, 2 runs (28 atoms, 18 k-points, spin-polarised): 9.2 min (5 steps) and 19 min (7 steps) on 16 vCPUs.", "r²SCAN single point with band energies, 2 runs (28 atoms, 120 k-points, spin-polarised): 38 s (bands at 85 k-points) and 58 s (bands at 20 k-points) on 16 vCPUs.", "B3LYP single point with band energies (28 atoms, 30 k-points, bands at 2 k-points, spin-polarised): 5.4 min on 16 vCPUs (Intel Xeon).", "Together these used 15 vCPU-hours."]}}